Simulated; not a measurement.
{"series": "Core levels after adsorption of SiH3(NiPr2) on hydroxylated crystalline oxides", "what_changes": "the oxide", "about": "These values are gathered from the members' own records, and the series may have further members that aren't given here. A pair of members is compared in the methods that have both. The methods disagree on it if two put it in opposite orders, each by more than any stated margin, and it's otherwise too close to tell if one is within that margin. Signs are counted likewise. A percentage is null where the mean size is within the margin. Agreement between methods doesn't show that they're right.", "quantities": [{"quantity": "Si 2p3/2 binding energy from the clean face's vacuum level, in eV", "methods_and_checks": ["Plane-wave PAW DFT in VASP 6.6.1, as the difference of total energies with and without a core hole, corrected on a surface for the hole's periodic images. Each functional takes the same structure, which r²SCAN+rVV10 in our DFT code relaxed, mostly from a learned potential's proposal. Each element's binding energies are tied to one measured line, so the functionals' agreement on their size shows little, and it's their changes between members that test them. The runs have a frozen core, and on our test molecules r²SCAN's 2p shifts of Al, Si, P and S were on average 6 to 7% larger than all-electron PySCF's, by up to 0.6 eV, and some metals' were off by as large a share or more. A small shift whose initial- and final-state parts nearly cancel can be off by a larger one. A member with unlike atoms of an element gives the sort that its note names. Unless the quantity names an element, that atom can be of another element from one member to the next, as the one that binds comes first. Outside metals each face has its own zero, its vacuum level, so a change of binding energy between faces includes that of their potentials, and spectra wouldn't show it as it stands. Members can differ in their site and coverage, and their own records have the known errors."], "members": [{"member": "α-cristobalite SiO₂(101) with 4.9 single silanols per nm²", "note": "2p3/2 of Si in SiH3(NiPr2) (which has no bond to the surface), bonded to 3 H and N; its sort is unchecked against measurements", "r²SCAN": 106.74, "HSE06": 106.77, "PBEsol": 106.69}, {"member": "hydroxylated monoclinic ZrO₂(-111), with 4.5 bridging OH per nm²", "note": "2p3/2 of Si in SiH3(NiPr2), bonded to 3 H and N, and to 2 O of the surface; its sort is unchecked against measurements", "r²SCAN": 105.49, "HSE06": 105.56, "PBEsol": 105.37}, {"member": "hydroxylated monoclinic HfO₂(-111), with 2.3 terminal OH and 2.3 bridging OH per nm²", "note": "2p3/2 of Si in SiH3(NiPr2), bonded to 3 H and N, and to O of the surface; its sort is unchecked against measurements", "r²SCAN": 105.89, "HSE06": 105.98, "PBEsol": 105.78}], "agreement": {"margin": 0.1, "all methods": {"on_each_member's_sign": {"agree": 3, "disagree": 0}, "on_each_pair's_order": {"agree": 3, "disagree": 0}}, "HSE06 against r²SCAN": {"on_each_member's_sign": {"agree": 3, "disagree": 0}, "on_each_pair's_order": {"agree": 3, "disagree": 0}, "mean_difference": 0.0633, "mean_absolute_difference_as_percent_of_the_mean_size": 0.1, "mean_absolute_difference_in_changes_between_members_as_percent_of_their_mean_size": 4.8}, "PBEsol against r²SCAN": {"on_each_member's_sign": {"agree": 3, "disagree": 0}, "on_each_pair's_order": {"agree": 3, "disagree": 0}, "mean_difference": -0.0933, "mean_absolute_difference_as_percent_of_the_mean_size": 0.1, "mean_absolute_difference_in_changes_between_members_as_percent_of_their_mean_size": 5.6}}}, {"quantity": "shift from free SiH3(NiPr2)'s Si bonded to 3 H and N, in eV", "methods_and_checks": ["Plane-wave PAW DFT in VASP 6.6.1, as the difference of total energies with and without a core hole, corrected on a surface for the hole's periodic images. Each functional takes the same structure, which r²SCAN+rVV10 in our DFT code relaxed, mostly from a learned potential's proposal. Each element's binding energies are tied to one measured line, so the functionals' agreement on their size shows little, and it's their changes between members that test them. The runs have a frozen core, and on our test molecules r²SCAN's 2p shifts of Al, Si, P and S were on average 6 to 7% larger than all-electron PySCF's, by up to 0.6 eV, and some metals' were off by as large a share or more. A small shift whose initial- and final-state parts nearly cancel can be off by a larger one. A member with unlike atoms of an element gives the sort that its note names. Unless the quantity names an element, that atom can be of another element from one member to the next, as the one that binds comes first. Outside metals each face has its own zero, its vacuum level, so a change of binding energy between faces includes that of their potentials, and spectra wouldn't show it as it stands. Members can differ in their site and coverage, and their own records have the known errors."], "members": [{"member": "α-cristobalite SiO₂(101) with 4.9 single silanols per nm²", "note": "2p3/2 of Si in SiH3(NiPr2) (which has no bond to the surface), bonded to 3 H and N; counted from free SiH3(NiPr2)'s Si bonded to 3 H and N; its sort is unchecked against measurements", "r²SCAN": 0.33, "HSE06": 0.33, "PBEsol": 0.3}, {"member": "hydroxylated monoclinic ZrO₂(-111), with 4.5 bridging OH per nm²", "note": "2p3/2 of Si in SiH3(NiPr2), bonded to 3 H and N, and to 2 O of the surface; counted from free SiH3(NiPr2)'s Si bonded to 3 H and N; its sort is unchecked against measurements", "r²SCAN": -0.93, "HSE06": -0.88, "PBEsol": -1.01}, {"member": "hydroxylated monoclinic HfO₂(-111), with 2.3 terminal OH and 2.3 bridging OH per nm²", "note": "2p3/2 of Si in SiH3(NiPr2), bonded to 3 H and N, and to O of the surface; counted from free SiH3(NiPr2)'s Si bonded to 3 H and N; its sort is unchecked against measurements", "r²SCAN": -0.52, "HSE06": -0.46, "PBEsol": -0.61}], "agreement": {"margin": 0.1, "all methods": {"on_each_member's_sign": {"agree": 3, "disagree": 0}, "on_each_pair's_order": {"agree": 3, "disagree": 0}}, "HSE06 against r²SCAN": {"on_each_member's_sign": {"agree": 3, "disagree": 0}, "on_each_pair's_order": {"agree": 3, "disagree": 0}, "mean_difference": 0.0367, "mean_absolute_difference_as_percent_of_the_mean_size": 6.2, "mean_absolute_difference_in_changes_between_members_as_percent_of_their_mean_size": 4.8}, "PBEsol against r²SCAN": {"on_each_member's_sign": {"agree": 3, "disagree": 0}, "on_each_pair's_order": {"agree": 3, "disagree": 0}, "mean_difference": -0.0667, "mean_absolute_difference_as_percent_of_the_mean_size": 11.2, "mean_absolute_difference_in_changes_between_members_as_percent_of_their_mean_size": 4.8}}}, {"quantity": "N 1s binding energy from the clean face's vacuum level, in eV", "methods_and_checks": ["Plane-wave PAW DFT in VASP 6.6.1, as the difference of total energies with and without a core hole, corrected on a surface for the hole's periodic images. Each functional takes the same structure, which r²SCAN+rVV10 in our DFT code relaxed, mostly from a learned potential's proposal. Each element's binding energies are tied to one measured line, so the functionals' agreement on their size shows little, and it's their changes between members that test them. The runs have a frozen core, and on our test molecules r²SCAN's 2p shifts of Al, Si, P and S were on average 6 to 7% larger than all-electron PySCF's, by up to 0.6 eV, and some metals' were off by as large a share or more. A small shift whose initial- and final-state parts nearly cancel can be off by a larger one. A member with unlike atoms of an element gives the sort that its note names. Unless the quantity names an element, that atom can be of another element from one member to the next, as the one that binds comes first. Outside metals each face has its own zero, its vacuum level, so a change of binding energy between faces includes that of their potentials, and spectra wouldn't show it as it stands. Members can differ in their site and coverage, and their own records have the known errors."], "members": [{"member": "α-cristobalite SiO₂(101) with 4.9 single silanols per nm²", "note": "1s of N in SiH3(NiPr2) (which has no bond to the surface), bonded to 2 C and Si; its sort is unchecked against measurements", "r²SCAN": 404.11, "HSE06": 404.16, "PBEsol": 404.27}, {"member": "hydroxylated monoclinic ZrO₂(-111), with 4.5 bridging OH per nm²", "note": "1s of N in SiH3(NiPr2), bonded to 2 C and Si; its sort is unchecked against measurements", "r²SCAN": 401.94, "HSE06": 402.0, "PBEsol": 402.12}, {"member": "hydroxylated monoclinic HfO₂(-111), with 2.3 terminal OH and 2.3 bridging OH per nm²", "note": "1s of N in SiH3(NiPr2), bonded to 2 C and Si; its sort is unchecked against measurements", "r²SCAN": 402.96, "HSE06": 403.04, "PBEsol": 403.14}], "agreement": {"margin": 0.1, "all methods": {"on_each_member's_sign": {"agree": 3, "disagree": 0}, "on_each_pair's_order": {"agree": 3, "disagree": 0}}, "HSE06 against r²SCAN": {"on_each_member's_sign": {"agree": 3, "disagree": 0}, "on_each_pair's_order": {"agree": 3, "disagree": 0}, "mean_difference": 0.0633, "mean_absolute_difference_as_percent_of_the_mean_size": 0.0, "mean_absolute_difference_in_changes_between_members_as_percent_of_their_mean_size": 1.4}, "PBEsol against r²SCAN": {"on_each_member's_sign": {"agree": 3, "disagree": 0}, "on_each_pair's_order": {"agree": 3, "disagree": 0}, "mean_difference": 0.173, "mean_absolute_difference_as_percent_of_the_mean_size": 0.0, "mean_absolute_difference_in_changes_between_members_as_percent_of_their_mean_size": 0.9}}}, {"quantity": "shift from free SiH3(NiPr2)'s N bonded to 2 C and Si, in eV", "methods_and_checks": ["Plane-wave PAW DFT in VASP 6.6.1, as the difference of total energies with and without a core hole, corrected on a surface for the hole's periodic images. Each functional takes the same structure, which r²SCAN+rVV10 in our DFT code relaxed, mostly from a learned potential's proposal. Each element's binding energies are tied to one measured line, so the functionals' agreement on their size shows little, and it's their changes between members that test them. The runs have a frozen core, and on our test molecules r²SCAN's 2p shifts of Al, Si, P and S were on average 6 to 7% larger than all-electron PySCF's, by up to 0.6 eV, and some metals' were off by as large a share or more. A small shift whose initial- and final-state parts nearly cancel can be off by a larger one. A member with unlike atoms of an element gives the sort that its note names. Unless the quantity names an element, that atom can be of another element from one member to the next, as the one that binds comes first. Outside metals each face has its own zero, its vacuum level, so a change of binding energy between faces includes that of their potentials, and spectra wouldn't show it as it stands. Members can differ in their site and coverage, and their own records have the known errors."], "members": [{"member": "α-cristobalite SiO₂(101) with 4.9 single silanols per nm²", "note": "1s of N in SiH3(NiPr2) (which has no bond to the surface), bonded to 2 C and Si; counted from free SiH3(NiPr2)'s N bonded to 2 C and Si; its sort is unchecked against measurements", "r²SCAN": 0.48, "HSE06": 0.49, "PBEsol": 0.47}, {"member": "hydroxylated monoclinic ZrO₂(-111), with 4.5 bridging OH per nm²", "note": "1s of N in SiH3(NiPr2), bonded to 2 C and Si; counted from free SiH3(NiPr2)'s N bonded to 2 C and Si; its sort is unchecked against measurements", "r²SCAN": -1.69, "HSE06": -1.67, "PBEsol": -1.68}, {"member": "hydroxylated monoclinic HfO₂(-111), with 2.3 terminal OH and 2.3 bridging OH per nm²", "note": "1s of N in SiH3(NiPr2), bonded to 2 C and Si; counted from free SiH3(NiPr2)'s N bonded to 2 C and Si; its sort is unchecked against measurements", "r²SCAN": -0.67, "HSE06": -0.62, "PBEsol": -0.67}], "agreement": {"margin": 0.1, "all methods": {"on_each_member's_sign": {"agree": 3, "disagree": 0}, "on_each_pair's_order": {"agree": 3, "disagree": 0}}, "HSE06 against r²SCAN": {"on_each_member's_sign": {"agree": 3, "disagree": 0}, "on_each_pair's_order": {"agree": 3, "disagree": 0}, "mean_difference": 0.0267, "mean_absolute_difference_as_percent_of_the_mean_size": 2.8, "mean_absolute_difference_in_changes_between_members_as_percent_of_their_mean_size": 1.8}, "PBEsol against r²SCAN": {"on_each_member's_sign": {"agree": 3, "disagree": 0}, "on_each_pair's_order": {"agree": 3, "disagree": 0}, "mean_difference": 0.0, "mean_absolute_difference_as_percent_of_the_mean_size": 0.7, "mean_absolute_difference_in_changes_between_members_as_percent_of_their_mean_size": 0.9}}}, {"quantity": "C 1s binding energy from the clean face's vacuum level, in eV", "methods_and_checks": ["Plane-wave PAW DFT in VASP 6.6.1, as the difference of total energies with and without a core hole, corrected on a surface for the hole's periodic images. Each functional takes the same structure, which r²SCAN+rVV10 in our DFT code relaxed, mostly from a learned potential's proposal. Each element's binding energies are tied to one measured line, so the functionals' agreement on their size shows little, and it's their changes between members that test them. The runs have a frozen core, and on our test molecules r²SCAN's 2p shifts of Al, Si, P and S were on average 6 to 7% larger than all-electron PySCF's, by up to 0.6 eV, and some metals' were off by as large a share or more. A small shift whose initial- and final-state parts nearly cancel can be off by a larger one. A member with unlike atoms of an element gives the sort that its note names. Unless the quantity names an element, that atom can be of another element from one member to the next, as the one that binds comes first. Outside metals each face has its own zero, its vacuum level, so a change of binding energy between faces includes that of their potentials, and spectra wouldn't show it as it stands. Members can differ in their site and coverage, and their own records have the known errors."], "members": [{"member": "α-cristobalite SiO₂(101) with 4.9 single silanols per nm²", "note": "1s of C in SiH3(NiPr2) (which has no bond to the surface), bonded to H, N and 2 C; its sort is unchecked against measurements", "r²SCAN": 291.44, "HSE06": 291.49, "PBEsol": 291.47}, {"member": "hydroxylated monoclinic ZrO₂(-111), with 4.5 bridging OH per nm²", "note": "1s of C in SiH3(NiPr2), bonded to H, N and 2 C; the mean of 1 at 289.89 and 1 at 290.03 in r²SCAN; its sort is unchecked against measurements", "r²SCAN": 289.96, "HSE06": 290.02, "PBEsol": 290.03}, {"member": "hydroxylated monoclinic HfO₂(-111), with 2.3 terminal OH and 2.3 bridging OH per nm²", "note": "1s of C in SiH3(NiPr2), bonded to H, N and 2 C; its sort is unchecked against measurements", "r²SCAN": 290.54, "HSE06": 290.62, "PBEsol": 290.59}], "agreement": {"margin": 0.1, "all methods": {"on_each_member's_sign": {"agree": 3, "disagree": 0}, "on_each_pair's_order": {"agree": 3, "disagree": 0}}, "HSE06 against r²SCAN": {"on_each_member's_sign": {"agree": 3, "disagree": 0}, "on_each_pair's_order": {"agree": 3, "disagree": 0}, "mean_difference": 0.0633, "mean_absolute_difference_as_percent_of_the_mean_size": 0.0, "mean_absolute_difference_in_changes_between_members_as_percent_of_their_mean_size": 2.0}, "PBEsol against r²SCAN": {"on_each_member's_sign": {"agree": 3, "disagree": 0}, "on_each_pair's_order": {"agree": 3, "disagree": 0}, "mean_difference": 0.05, "mean_absolute_difference_as_percent_of_the_mean_size": 0.0, "mean_absolute_difference_in_changes_between_members_as_percent_of_their_mean_size": 2.7}}}, {"quantity": "shift from free SiH3(NiPr2)'s C bonded to H, N and 2 C, in eV", "methods_and_checks": ["Plane-wave PAW DFT in VASP 6.6.1, as the difference of total energies with and without a core hole, corrected on a surface for the hole's periodic images. Each functional takes the same structure, which r²SCAN+rVV10 in our DFT code relaxed, mostly from a learned potential's proposal. Each element's binding energies are tied to one measured line, so the functionals' agreement on their size shows little, and it's their changes between members that test them. The runs have a frozen core, and on our test molecules r²SCAN's 2p shifts of Al, Si, P and S were on average 6 to 7% larger than all-electron PySCF's, by up to 0.6 eV, and some metals' were off by as large a share or more. A small shift whose initial- and final-state parts nearly cancel can be off by a larger one. A member with unlike atoms of an element gives the sort that its note names. Unless the quantity names an element, that atom can be of another element from one member to the next, as the one that binds comes first. Outside metals each face has its own zero, its vacuum level, so a change of binding energy between faces includes that of their potentials, and spectra wouldn't show it as it stands. Members can differ in their site and coverage, and their own records have the known errors."], "members": [{"member": "α-cristobalite SiO₂(101) with 4.9 single silanols per nm²", "note": "1s of C in SiH3(NiPr2) (which has no bond to the surface), bonded to H, N and 2 C; counted from free SiH3(NiPr2)'s C bonded to H, N and 2 C; its sort is unchecked against measurements", "r²SCAN": 0.08, "HSE06": 0.09, "PBEsol": 0.04}, {"member": "hydroxylated monoclinic ZrO₂(-111), with 4.5 bridging OH per nm²", "note": "1s of C in SiH3(NiPr2), bonded to H, N and 2 C; the mean of 1 at -1.42 and 1 at -1.37 in r²SCAN; counted from free SiH3(NiPr2)'s C bonded to H, N and 2 C and free SiH3(NiPr2)'s C bonded to H, N and 2 C (the one at 291.40 eV in r²SCAN, 1.47, 1.53 and 1.53 Å from its heavy neighbours); its sort is unchecked against measurements", "r²SCAN": -1.4, "HSE06": -1.38, "PBEsol": -1.4}, {"member": "hydroxylated monoclinic HfO₂(-111), with 2.3 terminal OH and 2.3 bridging OH per nm²", "note": "1s of C in SiH3(NiPr2), bonded to H, N and 2 C; counted from free SiH3(NiPr2)'s C bonded to H, N and 2 C; its sort is unchecked against measurements", "r²SCAN": -0.82, "HSE06": -0.79, "PBEsol": -0.84}], "agreement": {"margin": 0.1, "all methods": {"on_each_member's_sign": {"agree": 2, "disagree": 0, "too_close_to_tell": 1}, "on_each_pair's_order": {"agree": 3, "disagree": 0}}, "HSE06 against r²SCAN": {"on_each_member's_sign": {"agree": 2, "disagree": 0, "too_close_to_tell": 1}, "on_each_pair's_order": {"agree": 3, "disagree": 0}, "mean_difference": 0.02, "mean_absolute_difference_as_percent_of_the_mean_size": 2.6, "mean_absolute_difference_in_changes_between_members_as_percent_of_their_mean_size": 1.4}, "PBEsol against r²SCAN": {"on_each_member's_sign": {"agree": 2, "disagree": 0, "too_close_to_tell": 1}, "on_each_pair's_order": {"agree": 3, "disagree": 0}, "mean_difference": -0.02, "mean_absolute_difference_as_percent_of_the_mean_size": 2.6, "mean_absolute_difference_in_changes_between_members_as_percent_of_their_mean_size": 2.7}}}, {"quantity": "shift from free SiH3(NiPr2)'s C bonded to 3 H and C, in eV", "methods_and_checks": ["Plane-wave PAW DFT in VASP 6.6.1, as the difference of total energies with and without a core hole, corrected on a surface for the hole's periodic images. Each functional takes the same structure, which r²SCAN+rVV10 in our DFT code relaxed, mostly from a learned potential's proposal. Each element's binding energies are tied to one measured line, so the functionals' agreement on their size shows little, and it's their changes between members that test them. The runs have a frozen core, and on our test molecules r²SCAN's 2p shifts of Al, Si, P and S were on average 6 to 7% larger than all-electron PySCF's, by up to 0.6 eV, and some metals' were off by as large a share or more. A small shift whose initial- and final-state parts nearly cancel can be off by a larger one. A member with unlike atoms of an element gives the sort that its note names. Unless the quantity names an element, that atom can be of another element from one member to the next, as the one that binds comes first. Outside metals each face has its own zero, its vacuum level, so a change of binding energy between faces includes that of their potentials, and spectra wouldn't show it as it stands. Members can differ in their site and coverage, and their own records have the known errors."], "members": [{"member": "α-cristobalite SiO₂(101) with 4.9 single silanols per nm²", "note": "1s of C in SiH3(NiPr2) (which has no bond to the surface), bonded to 3 H and C; counted from free SiH3(NiPr2)'s C bonded to 3 H and C (the one at 290.21 eV in r²SCAN, 1.53 Å from its heavy neighbour); its sort is unchecked against measurements. Of its like atoms that share a line, only the one with the hole gives the shift. They differ in the gas, so a step to another member can include a change of atom.", "r²SCAN": 0.07, "HSE06": 0.07, "PBEsol": 0.02}, {"member": "hydroxylated monoclinic ZrO₂(-111), with 4.5 bridging OH per nm²", "note": "1s of C in SiH3(NiPr2), bonded to 3 H and C; counted from free SiH3(NiPr2)'s C bonded to 3 H and C; its sort is unchecked against measurements", "r²SCAN": -1.3, "HSE06": -1.29, "PBEsol": -1.3}, {"member": "hydroxylated monoclinic HfO₂(-111), with 2.3 terminal OH and 2.3 bridging OH per nm²", "note": "1s of C in SiH3(NiPr2), bonded to 3 H and C; counted from free SiH3(NiPr2)'s C bonded to 3 H and C; its sort is unchecked against measurements", "r²SCAN": -0.77, "HSE06": -0.75, "PBEsol": -0.79}], "agreement": {"margin": 0.1, "all methods": {"on_each_member's_sign": {"agree": 2, "disagree": 0, "too_close_to_tell": 1}, "on_each_pair's_order": {"agree": 3, "disagree": 0}}, "HSE06 against r²SCAN": {"on_each_member's_sign": {"agree": 2, "disagree": 0, "too_close_to_tell": 1}, "on_each_pair's_order": {"agree": 3, "disagree": 0}, "mean_difference": 0.01, "mean_absolute_difference_as_percent_of_the_mean_size": 1.4, "mean_absolute_difference_in_changes_between_members_as_percent_of_their_mean_size": 1.5}, "PBEsol against r²SCAN": {"on_each_member's_sign": {"agree": 2, "disagree": 0, "too_close_to_tell": 1}, "on_each_pair's_order": {"agree": 3, "disagree": 0}, "mean_difference": -0.0233, "mean_absolute_difference_as_percent_of_the_mean_size": 3.3, "mean_absolute_difference_in_changes_between_members_as_percent_of_their_mean_size": 3.6}}}, {"quantity": "shift from the substrate's own line, of a surface atom that the species has changed, in eV", "methods_and_checks": ["Plane-wave PAW DFT in VASP 6.6.1, as the difference of total energies with and without a core hole, corrected on a surface for the hole's periodic images. Each functional takes the same structure, which r²SCAN+rVV10 in our DFT code relaxed, mostly from a learned potential's proposal. Each element's binding energies are tied to one measured line, so the functionals' agreement on their size shows little, and it's their changes between members that test them. The runs have a frozen core, and on our test molecules r²SCAN's 2p shifts of Al, Si, P and S were on average 6 to 7% larger than all-electron PySCF's, by up to 0.6 eV, and some metals' were off by as large a share or more. A small shift whose initial- and final-state parts nearly cancel can be off by a larger one. A member with unlike atoms of an element gives the sort that its note names. Unless the quantity names an element, that atom can be of another element from one member to the next, as the one that binds comes first. Outside metals each face has its own zero, its vacuum level, so a change of binding energy between faces includes that of their potentials, and spectra wouldn't show it as it stands. Members can differ in their site and coverage, and their own records have the known errors."], "members": [{"member": "hydroxylated monoclinic ZrO₂(-111), with 4.5 bridging OH per nm²", "note": "1s of surface O bonded to 3 Zr, and to Si of the species; its sort is unchecked against measurements", "r²SCAN": 0.29, "HSE06": 0.33, "PBEsol": 0.28}, {"member": "hydroxylated monoclinic HfO₂(-111), with 2.3 terminal OH and 2.3 bridging OH per nm²", "note": "1s of surface O bonded to 3 Hf, and to Si of the species; its sort is unchecked against measurements", "r²SCAN": 0.76, "HSE06": 0.76, "PBEsol": 0.69}], "agreement": {"margin": 0.1, "all methods": {"on_each_member's_sign": {"agree": 2, "disagree": 0}, "on_each_pair's_order": {"agree": 1, "disagree": 0}}, "HSE06 against r²SCAN": {"on_each_member's_sign": {"agree": 2, "disagree": 0}, "on_each_pair's_order": {"agree": 1, "disagree": 0}, "mean_difference": 0.02, "mean_absolute_difference_as_percent_of_the_mean_size": 3.8, "mean_absolute_difference_in_changes_between_members_as_percent_of_their_mean_size": 8.5}, "PBEsol against r²SCAN": {"on_each_member's_sign": {"agree": 2, "disagree": 0}, "on_each_pair's_order": {"agree": 1, "disagree": 0}, "mean_difference": -0.04, "mean_absolute_difference_as_percent_of_the_mean_size": 7.6, "mean_absolute_difference_in_changes_between_members_as_percent_of_their_mean_size": 12.8}}}]}